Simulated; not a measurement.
{"formula": "Pr2Ta3O8Se2", "space_group": "Pnnm", "property": "Bader charges", "method": {"name": "r²SCAN, with Bader's analysis of the density", "program": "our DFT code", "known_error": "In our tests on ten compounds of lanthanides with 4f in the core, our DFT code's charge on the lanthanide was 0.03 to 0.08 e higher than VASP's, and no other element's differed by more."}, "notes": ["Sites are numbered by element in the order of the structure's list, and are given only where an element's atoms differ by 0.05 e or more.", "A Bader charge is not an oxidation state: in a salt it's usually smaller, and in an alloy it also counts how the atoms share the space.", "Our own script averages the atoms' charges, and gives any maximum of the density on a bond between two like atoms of a non-metal or metalloid to those atoms.", "The values leave out spin–orbit coupling.", "The remaining notes are on the crystal's structure and ground state.", "Pr is calculated as trivalent, with its 4f electrons held in the core, so their moment and levels are left out. Its PAW file is pslibrary's, regenerated with an added f projector that was set by agreement with VASP.", "Pr's filled 4f level can really lie above the anions' bands, and narrow the gap greatly.", "The gap in r²SCAN is typically 20 to 30% too narrow, by our tests.", "The ground state's values with spin–orbit coupling are our DFT code's without it, plus the changes that VASP finds in r²SCAN, since our DFT code can't add it with our PAW files that hold 4f electrons in the core."], "structure": {"cell": {"a": 9.93, "b": 11.933, "c": 7.636}, "sites": [["Pr", "4g", 0.2087, 0.3426, 0], ["Pr", "4g", 0.2735, 0.8506, 0], ["Ta", "4e", 0, 0, 0.2861], ["Ta", "8h", 0.136, 0.5833, 0.2497], ["O", "4g", 0.1345, 0.5517, 0], ["O", "4g", 0.3502, 0.0496, 0], ["O", "8h", 0.0559, 0.3977, 0.2546], ["O", "8h", 0.1971, 0.9761, 0.265], ["O", "8h", 0.2124, 0.7233, 0.248], ["Se", "4g", 0.0232, 0.1386, 0], ["Se", "4g", 0.481, 0.6636, 0]], "relaxed_in": "r²SCAN", "starting_structure": "a calculated one from the Materials Project"}, "values": {"mean_charges_e": {"Pr": 2.21, "Ta": 2.7, "O": -1.3, "Se": -1.06}, "charges_of_unlike_sites_e": {"Ta1": 2.1, "Ta2": 2.99, "O1": -1.28, "O2": -1.29, "O3": -1.32, "O4": -1.33, "O5": -1.26, "Se1": -1.09, "Se2": -1.03}, "mean_basin_volumes_Å3": {"Pr": 17.0, "Ta": 10.6, "O": 13.0, "Se": 28.2}}, "ground_state": {"method": "r²SCAN", "program": "our DFT code", "energy_above_hull_meV_per_atom": 0, "magnetic_order_without_4f_moments": "none"}, "run_times": {"this_property": ["Our DFT code, r²SCAN single point with Bader charges (60 atoms, 54 k-points): 80 s on 16 vCPUs (Intel Xeon)."]}}